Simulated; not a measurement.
{"formula": "CaCd4O5", "space_group": "I4/m", "property": "relaxed structure and formation energy", "method": {"name": "r²SCAN", "program": "dft", "known_error": "On oxides and halides in our tests, it missed measured formation enthalpies by 0.07 eV per atom and volumes by 1% on average. Its competing phases and elements may have used any of our builds. Put on one zero, their energies agreed within 0.13 meV per atom in nine of ten, but about one magnetic run in fifty ended in another state."}, "notes": ["A learned potential took the relaxation's first steps, and DFT finished it. No distortion of lower symmetry was looked for, except any that an order of spins or orbitals brings, so the crystal may be unstable against one.", "The hull is built from a list of measured and predicted phases of these elements, in the same method. Most of those were relaxed by a learned potential and then loosely by DFT, which in a few left the potential's cell as it was.", "A label such as O1 counts that element's sites, in the structure's order.", "The formation energy is relative to fcc Ca, hcp Cd and O₂ molecules.", "The gap of an oxide of Zn, Cd, In or tetravalent Sn in r²SCAN is often half the real one."], "structure": {"cell": {"a": 7.451, "c": 4.736}, "sites": [["Ca", "2a", 0, 0, 0], ["Cd", "8h", 0.1993, 0.4015, 0], ["O", "2b", 0, 0, 0.5], ["O", "8h", 0.1021, 0.6986, 0]], "relaxed_in": "r²SCAN", "before_relaxation": {"source": "a calculated one, made by putting other elements into a structure from the Materials Project or the Crystallography Open Database and relaxing it with the learned potential PET-OMat", "space_group": "I4/m", "cell": {"a": 7.574, "c": 4.8}, "sites": [["Ca", "2a", 0, 0, 0], ["Cd", "8h", 0.1992, 0.4028, 0], ["O", "2b", 0, 0, 0.5], ["O", "8h", 0.102, 0.6996, 0]]}}, "values": {"formation_energy_eV_per_atom": -1.66, "energy_above_hull_meV_per_atom": 0, "cohesive_energy_eV_per_atom": 3.72, "band_gap_eV": 0.85, "gap_is_direct": false, "least_direct_gap_eV": 1.74, "density_g_per_cm3": 7.2, "volume_Å3_per_atom": 13.15, "magnetic_order": "none", "dimensions_of_bonding": 3, "is_polar": false, "nearest_neighbours_Å": {"Cd–O": 2.33, "Ca–O": 2.37}, "neighbours": {"Ca": "6 O at 2.37 Å [CaO₆ octahedron]", "Cd": "6 O (1 at 2.33, 2 at 2.36 and 3 at 2.37 Å) [CdO₆ octahedron]", "O1": "4 Cd at 2.36 Å and 2 Ca at 2.37 Å", "O2": "5 Cd (1 at 2.33, 1 at 2.36 and 3 at 2.37 Å) and 1 Ca at 2.37 Å"}, "shortest_distances_of_other_pairs_Å": {"Cd–Cd": 3.31, "Ca–Cd": 3.34}, "lowest_mixture_of_other_formulas": [{"formula": "CaCd5O6", "space_group": "C2/m", "share_of_atoms": 0.8, "formation_energy_eV_per_atom": -1.593, "structure_is_from": "OQMD"}, {"formula": "CaCd2O3", "space_group": "Immm", "share_of_atoms": 0.2, "formation_energy_eV_per_atom": -1.926, "structure_is_from": "Alexandria"}], "energy_above_that_mixture_meV_per_atom": -1}, "notes_on_the_results": {"notes": ["Through its 6 O, Ca shares edges with 12 Cd, and corners with 2 Ca (Ca–O–Ca 180°) and 4 Cd. Through its 6 O, Cd shares edges with 3 Ca and 9 Cd, and corners with 1 Ca and 5 Cd (Cd–O–Cd 179 to 180°).", "Another structure of this formula, one from Alexandria in space group Immm, lies 3 meV per atom above the crystal, which counts as a tie, and has nearly the same volume.", "No moments survive from a start with parallel spins.", "The band gap is indirect, from a point near k = (0.55, 0.31, 0.44) to Γ. The least direct gap lies at a point near k = (0.08, 0, 0). Here k is in the reciprocal axes of the conventional cell."]}, "run_times": {"relaxation_and_ground_state": ["r²SCAN single point, 3 runs (10 atoms): from 6 s (320 k-points) to 21 s (81 k-points, spin-polarised) on 4 vCPUs, summing to 36 s.", "r²SCAN relaxation (10 atoms, 160 k-points, 4 steps): 7 s on 4 vCPUs (AMD EPYC 9R45).", "r²SCAN single point with band energies, 4 runs (10 atoms, 180 k-points): from 8 s (bands at 37 k-points) to 18 s (bands at 126 k-points) on 4 vCPUs, summing to 46 s.", "Together these used 5.9 vCPU-minutes."]}}